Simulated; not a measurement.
{"formula": "Ba4SrIn2", "space_group": "R-3m", "property": "magnetic ordering temperature, exchange couplings and magnons", "method": {"name": "r²SCAN linear response, with a classical Monte Carlo", "program": "The DFT code and UppASD 6.0.2"}, "notes": ["The spins are turned slightly, with all the electrons free to relax, and the energy is mapped on E = −Σ J e·e over pairs of unit vectors, so a positive J favours parallel spins.", "The model leaves out anisotropy, which can hold a collinear order against a small gain.", "The Curie–Weiss temperature is much rougher than an ordering temperature, and can have the wrong sign where couplings compete.", "A coupling's neighbours are the number of such pairs that an atom of its first site has, on average.", "An element's sites are numbered as they come in the structure."], "caution": "Some of these results are doubtful; see the notes after them.", "values": {"curie_temperature_K": null, "mean_field_temperature_K": null, "curie_weiss_temperature_K": 31, "model_keeps_the_order": false, "magnon_bandwidth_meV": null, "mean_spins_with_what_they_induce_μB": {"Ba1": 0.3, "Sr": 0.18, "In": 0.09}, "chief_couplings": [{"pair": "Ba1–In", "distance_Å": 3.78, "neighbours": 1, "spins": "opposed", "J_meV": -0.49}, {"pair": "Ba1–In", "distance_Å": 4.0, "neighbours": 3, "spins": "opposed", "J_meV": -0.3}, {"pair": "Ba1–Ba1", "distance_Å": 3.98, "neighbours": 3, "spins": "parallel", "J_meV": 1.73}, {"pair": "Ba1–Ba1", "distance_Å": 6.08, "neighbours": 6, "spins": "parallel", "J_meV": 0.61}, {"pair": "Ba1–Ba1", "distance_Å": 7.26, "neighbours": 3, "spins": "parallel", "J_meV": 0.81}, {"pair": "Ba1–Sr", "distance_Å": 4.0, "neighbours": 1, "spins": "parallel", "J_meV": 0.81}, {"pair": "Sr–In", "distance_Å": 4.09, "neighbours": 6, "spins": "opposed", "J_meV": -0.11}, {"pair": "In–In", "distance_Å": 6.69, "neighbours": 3, "spins": "parallel", "J_meV": 0.21}]}, "structure": {"cell": {"a": 6.079, "c": 29.639}, "sites": [["Ba", "6c", 0, 0, 0.1351], ["Ba", "6c", 0, 0, 0.3937], ["Sr", "3a", 0, 0, 0], ["In", "6c", 0, 0, 0.2627]], "relaxed_in": "r²SCAN", "starting_structure": "a calculated one from the Alexandria database"}, "ground_state": {"method": "r²SCAN", "program": "dft", "energy_above_hull_meV_per_atom": 44, "magnetic_order": "ferromagnetic", "kind_of_order_is_decided_in_this_method": false}, "notes_on_the_results": {"notes": ["No d or f shell in it has a moment of over 0.25 μB, so the model takes the atoms with the largest moments for its spins. Such moments needn't act as rigid spins, so its temperatures may be far off.", "In this calculation it is a metal. The moment on Ba2 (0.10 μB) counts as induced, and not as a spin. Induced moments are by Hirshfeld's partitioning.", "All of one atom's couplings add up to: Ba1 +12.1, Sr +5.68, In +4.26 meV. In such a sum each counts as positive where it favours this order. The model fades them out between 12 and 24 Å, and each sum is of the faded ones, though the chief couplings are given whole. Couplings that aren't listed change these sums markedly. In the model, parallel spins lie 1.6 meV per spin above this order, with the structure held.", "Cooled in UppASD, the model ends in a spiral or canted state, 0.34 meV per spin below this order. That gain is 8.1% of the cooled state's energy. In that state the Ba1–Sr pairs at 4.00 Å that are parallel in this order have a mean cosine of +0.54, and the Ba1–Ba1 pairs at 13.56 Å that are parallel in this order have a mean cosine of −0.36.", "In a classical Monte Carlo (UppASD) the cooled state orders at 46 K, against 56 K in mean field. Since that state isn't the collinear order that was calculated, neither of its temperatures is given as a value. Couplings from small turns may not hold so far from the calculated order, so they suggest only that turning some spins would lower it. Moments this small change their size as they turn, which the model leaves out, so the temperatures may be wrong by a factor of two or more. In a ferrimagnet the Curie–Weiss temperature describes only the susceptibility far above the transition, and says little about the transition itself.", "The response is on a k-mesh of 256 points, with a smearing of 0.1 eV.", "A metal's distant couplings converge slowly. In our test on 142 metals of up to 16 atoms, by the force theorem, a k-mesh 1.5 times as fine, with the couplings faded out by 36 Å, changed the mean-field temperature by a median 1%. It changed those stiffnesses and magnon speeds that we would give as values by a median 3%, and one in ten by over 14%, and it reversed the order's stability against small turns in 9 of the metals.", "The remaining notes are on the crystal's structure and ground state.", "The magnetic order is undecided, since a rougher run with opposed spins, which are slight within the atomic spheres, ended near or below parallel spins and wasn't followed up. DFT often gives a metal weak moments that the real one lacks, so this one's may not be real."]}, "run_times": {"this_property": ["r²SCAN single point (7 atoms, 49 k-points, spin-polarised, light settings): 9 s on 4 vCPUs (Intel Xeon).", "r²SCAN single point with exchange couplings (7 atoms, 256 k-points, spin-polarised): 22 min on 16 vCPUs (Intel Xeon).", "UppASD, classical Heisenberg Monte Carlo temperature scan with the model's ground state (5 spins and 2,272 couplings per cell, supercells of some thousands of spins): 12 min on 2 vCPUs (AMD EPYC).", "Together these used 6.1 vCPU-hours."]}}